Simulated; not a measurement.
{"material": "amorphous SiO₂/largely crystalline HfO₂ with an oxide layer of 75% Pb and 25% Sr", "family": "dipole layers between amorphous silica and largely crystalline hafnia", "design": {"dopant": "Pb", "codopant": "Sr", "share": 25}, "added_cations_1e14_per_cm2": {"Pb": 5.44, "Sr": 1.81}, "method": "Learned potentials made this structure. NEP89 quenched the two films, and PET-MAD relaxed them, and then, with every mass set to 25 u, melted the middle of the stack at 5000 K, held it at 3200 K for 4.5 ps, cooled it to 1400 K in 9 ps and then to 100 K, and relaxed it. r²SCAN in our DFT code at 500 eV (PAW, Γ point, dipole correction) then relaxed it for up to 12 steps, towards 0.12 eV/Å. Atoms tagged 0 stayed where the potentials put them, and those tagged 2 moved as one body. The undoped stacks' and crystalline oxides' values were calculated beforehand in our DFT code, with the same PAW files. A threshold shift is the vacuum step of a blank, which is the same stack with a layer of HfO₂, less this stack's.", "check_against_measurements": {"summary": "This method missed its check against measured shifts twice. At first, against the stack with no layer, only three of La, Al, Y, Mg and Sc had the right sign, where four were asked. The blank was brought in after that, and Ti, Ta, Sr and three lanthanides were tried, the last with Y standing in for them in the melt. Differences between layers were then 0.32 V off (root mean square), where 0.25 was allowed and predicting no change gives 0.44. Against the blank, ten of the 11 shifts were too negative, and two of the three measured as positive weren't reproduced. The most negative shift was about twice the largest reported for it, and for the four new elements with negative measured shifts, differences were no better than predicting none. So the check supports a large change's direction, and not its size. Most measured doses are unknown, and two values are inferred from abstracts. The other elements, and the gap, thickness and energy, are unchecked.", "properties": {"threshold shift": {"bar": "missed, with differences between layers 0.32 V off, where 0.25 was allowed and predicting no change gives 0.44, and two of three measured positive shifts not reproduced", "least_change_taken_as_resolved": "0.75 V"}}}, "limits": "There is no silicon channel, gate metal or fixed charge, and the layer was put at the interface by hand. The potentials have no explicit long-range electrostatics. PET-MAD's energies favour large dipoles more than r²SCAN's do, so it probably exaggerates differences between layers. The slab's free faces can set its gap. The melt's height is fixed by an assumed volume for each oxide, which the added thickness mostly repeats.", "zero_of_the_shifts": "The blank only adds HfO₂ to HfO₂, which should shift nothing, yet its vacuum step lies 0.26 ± 0.05 V from that of the stack with no layer, for an unknown cause. So the zero of these shifts is unsure by about that much, and those from the blank were mostly more negative than the measured ones.", "cells": 128, "threshold_shift_V": {"mean": -1.01, "standard_error": 0.082}, "added_thickness_angstrom": {"mean": 2.92, "standard_error": 0.026}, "slab_gap_r2SCAN_plus_HSE06_opening_eV": {"mean": 3.892, "standard_error": 0.059}, "energy_per_cation_from_crystalline_oxide_eV": {"mean": -0.568, "standard_error": 0.034}, "single_cells_shifts_V": [-0.56, -0.65, -1.63, -0.76, -2.61, -1.22, -2.1, -1.57, -0.54, -0.06, -0.67, -2.14, -0.1, 0.26, 0.17, -0.41, -3.01, -1.02, -0.02, 0.19, -0.68, -0.48, -0.48, -0.95, -1.06, 0.57, -1.53, -2.29, -0.89, -0.4, -0.6, -1.85, -0.59, -1.02, -0.85, -0.44, -1.14, 0.15, -1.03, -1.05, -0.07, 0.19, -0.05, -2.54, -0.07, -1.86, 0.03, -0.39, -1.41, -0.92, -1.31, -2.56, -1.64, 0.18, -0.96, -1.39, 0.05, -1.4, -1.51, -2.78, -0.32, -0.02, -1.5, -0.82, -1.7, -0.29, -0.71, -0.77, -0.7, -1.61, 0.02, -0.94, -2.38, -2.41, -1.06, -1.93, -1.06, -0.55, -2.28, -1.49, -1.78, -0.85, -3.37, -1.77, -0.66, -1.79, -0.96, -0.2, -1.39, -0.87, -0.68, -2.07, 1.63, 0.63, -1.98, -0.62, -0.49, -0.46, -0.43, -2.07, -2.65, -2.2, -0.16, -2.02, 0.83, -0.85, -1.11, 0.11, -3.38, -2.07, 0.14, -0.1, -2.29, -2.73, -0.67, -1.14, -1.41, 0.4, -2.13, -0.13, -1.78, 0.05, -1.63, 0.24, -1.08, -1.15, -1.4, -0.74], "report": "Means over 128 cells, each ± its standard error. Learned potentials melted, quenched and relaxed them, and r²SCAN relaxed their middles further.\nThreshold shift from the blank: −1.01 ± 0.08 V. Single cells scatter by 0.93 V, with quartiles of −1.64, −0.93 and −0.39 V.\nThat is a dipole of −0.37 ± 0.03 D for each added cation, counted positive where the hafnia's side is positive.\nFrom the stack with no layer, the shift would be −0.75 ± 0.09 V. The check against measurements didn't settle which zero is better.\nFormal ionic charges on the same atoms, with no electronic screening, would give −4.37 ± 0.44 V from the blank.\nIn 4 of the cells, HSE06 at fixed atoms moves the shift by −0.04 ± 0.03 V. That isn't included.\nNo measured shift was compared for Pb.\nMeasured with Sr alone, in other stacks: the most negative of five caps of unknown dose (Kirsch et al., Applied Physics Letters, 2008), whose shifts were 0.25 to 0.6 V in size (Sivasubramani et al., VLSI Symposium 2007).\nPb: effective coordination number 3.4, with Pb–O bonds of 2.34 Å. Of its oxygens, 46% also bind Si and 61% Hf. Its depths have a standard deviation of 2.2 Å.\nSr: effective coordination number 5.1, with Sr–O bonds of 2.52 Å. Of its oxygens, 49% also bind Si and 58% Hf. Its depths have a standard deviation of 2.3 Å.\nAgainst the stack with no layer, Si–O–Si bridges change by −0.9 ± 0.2 a cell, and oxygens on just one Si by +2.0 ± 0.4. Against the blank, whose HfO₂ itself opens about two bridges, they change by +1.1 ± 0.2 and −2.1 ± 0.4.\nThickness added to the stack with no layer: +2.92 ± 0.03 Å. The melt was held 2.95 Å taller, by an assumed 40.7 Å³ for each added cation with its oxygen, so this thickness mostly repeats an input.\nGap of the whole slab: 3.89 ± 0.06 eV, against 5.09 in the blank. It is r²SCAN's mean of 3.15 eV, plus the 0.74 eV that HSE06 adds in 4 of the cells.\nIn r²SCAN the highest filled state lies 81% on O, 14% on Pb, with 20% in the two unmelted outer layers. In r²SCAN the lowest empty state lies 49% on Pb, 40% on O, 6% on Hf, with 10% in the two unmelted outer layers. A state's shares are as our DFT code divides it among the atoms, and another division would give other shares.\nEnergy to take in a cation from PbO (space group 129, relaxed in r²SCAN in VASP) and SrO (space group 225, relaxed in r²SCAN in VASP): −0.57 ± 0.03 eV. It includes what the fast quench leaves in the glass.\nr²SCAN's root mean square force on the melted atoms was 0.24 eV/Å before it relaxed them. The largest force left in a cell has a median of 0.10 eV/Å, and is at most 1.99.", "run_times": ["melt and quench of 2 cells with the learned potential PET-MAD, 64 runs (160 atoms): 2,044 to 4,398 s each on 4 vCPUs (AMD EPYC, Intel Xeon).", "r²SCAN relaxation in our DFT code, 128 runs (160 atoms): 132 to 1,260 s each on 16 vCPUs (AMD EPYC, Intel Xeon).", "HSE06 single point in our DFT code, 4 runs (160 atoms): 402 to 963 s each on 16 vCPUs (AMD EPYC, Intel Xeon)."]}